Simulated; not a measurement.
{"formula": "Rb2NpSe3", "space_group": "C2/m", "property": "magnetic ordering temperature, exchange couplings and magnons", "method": {"name": "r²SCAN linear response, with a classical Monte Carlo", "program": "The DFT code and UppASD 6.0.2", "known_error": "Our tests had too few crystals with such spins to give its error."}, "notes": ["These values belong to the calculated collinear order, which may well not be the real one, and another order would have others.", "The spins are turned slightly, with all the electrons free to relax, and the energy is mapped on E = −Σ J e·e over pairs of unit vectors, so a positive J favours parallel spins.", "The response is on a k-mesh of 32 points, with 252 empty bands and a smearing of 0.05 eV.", "The Curie–Weiss temperature is much rougher than an ordering temperature, and can have the wrong sign where couplings compete.", "With the same couplings, quantum spins S would have mean-field and Curie–Weiss temperatures (S + 1)/S times as large as these classical ones.", "The remaining notes are on the crystal's structure and ground state.", "A partly filled 5f shell has several states in r²SCAN, and a calculation can end in one that is up to 0.1 eV per atom above the lowest, with another gap and another ranking of the magnetic orders.", "The ground state's moments on neptunium are the spins alone, without the orbital moments that spin–orbit coupling brings. The real moments on neptunium, and their order, may be quite different, or they may vanish.", "r²SCAN puts the filled 5f levels of neptunium too high and the empty ones too low, so the real gap may be much wider than r²SCAN's.", "With spin–orbit coupling a gap in r²SCAN+rVV10 is usually too narrow, so it needn't be nearer the real one than the gap without.", "r²SCAN+rVV10 can choose the wrong magnetic order, or give one to a crystal that really has none."], "caution": "Some of these results are doubtful; see the notes after them.", "structure": {"cell": {"a": 7.639, "b": 13.185, "c": 8.265, "beta": 108.09}, "sites": [["Rb", "2a", 0, 0, 0], ["Rb", "2d", 0, 0.5, 0.5], ["Rb", "4g", 0, 0.3495, 0], ["Np", "4h", 0, 0.1681, 0.5], ["Se", "4i", 0.1882, 0, 0.6976], ["Se", "8j", 0.2398, 0.1905, 0.2957]], "relaxed_in": "r²SCAN+rVV10", "starting_structure": "a calculated one from the Alexandria database"}, "values": {"neel_temperature_K": null}, "ground_state": {"method": "r²SCAN+rVV10", "program": "dft", "energy_above_hull_meV_per_atom": 0, "magnetic_order": "antiferromagnetic"}, "notes_on_the_results": {"notes": ["Because of the f moments of Np, none of the figures below is given as a value.", "In this calculation it is an insulator. Its spins are Np 3.00 μB, with what they induce around them. Spin–orbit coupling is left out, and the functional describes the f moments of Np badly, so what follows may be far from the truth.", "The chief couplings in meV, each with the first atom's number of such neighbours and how their spins lie: Np–Np +3.65 (2 at 4.39 Å, half opposed), +2.38 (1 at 4.43 Å, opposed), +0.13 (4 at 7.62 Å, half opposed).", "All of one atom's couplings add up to: Np −1.79 meV. In such a sum each counts as positive where it favours this order. The model fades them out between 7 and 14 Å, and each sum is of the faded ones, though the chief couplings are given whole. Pairs that the crystal's symmetry relates have different couplings in this order, which no Heisenberg model on a rigid lattice would give. The couplings are therefore averaged, and then add up to: Np −2.46 meV. In the model, parallel spins lie 6.4 meV per spin below this order, with the structure held.", "Cooled in UppASD, the model ends in another collinear order, 6.4 meV per spin below this order. In that state the Np–Np pairs at 4.39 Å that are opposed in this order have a mean cosine of +1.00, and the Np–Np pairs at 4.43 Å that are opposed in this order have a mean cosine of +1.00. That is for the averaged couplings. With those that were calculated, a small turn lowers this order's energy markedly, so a canted state or another order may lie lower.", "In a classical Monte Carlo (UppASD) the cooled state orders at 18 K, against 40 K in mean field. That state isn't the collinear order that was calculated. Couplings from small turns may not hold so far from the calculated order, so they suggest only that turning some spins would lower it. In one direction its order has next to no stiffness, since its layers or chains are hardly coupled or since couplings cancel, and a lone layer or chain of such spins never quite orders. So the Monte Carlo's figure is only an estimate: the temperature at which the order spreads across the finite sample that was simulated, or across one of its layers. Whether and where the real crystal orders would depend on its anisotropy and on quantum fluctuations, which are left out. The Curie–Weiss temperature is +40 K for these classical spins.", "In our tests this response put near neighbours' couplings up to about 4 meV too far in favour of the order that it started from. With couplings as weak as these, that can decide whether the order is stable, and raise its temperature and its magnons' energies and speeds.", "The remaining notes are on the crystal's structure and ground state.", "The ground state's band edges weren't searched for again with spin–orbit coupling, so its gap with that may be too wide."]}, "run_times": {"this_property": ["r²SCAN single point (24 atoms, 24 k-points, spin-polarised, light settings): 3.4 min on 16 vCPUs (Intel Xeon).", "r²SCAN single point with exchange couplings (24 atoms, 32 k-points, spin-polarised): 24 min on 32 vCPUs (Intel Xeon).", "UppASD, classical Heisenberg Monte Carlo temperature scan with the model's ground state (4 spins and 120 couplings per cell, supercells of some thousands of spins): 65 s on 16 vCPUs (AMD EPYC).", "Together these used 14 vCPU-hours."]}}